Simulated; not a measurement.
{"formula": "Sr4N2Br", "space_group": "R-3m", "property": "orbital make-up of the electronic states", "method": {"name": "r²SCAN+rVV10, with Löwdin's projections of the states", "program": "our DFT code", "known_error": "In our tests on 61 crystals, our DFT code and VASP agreed within 0.05 eV on a centre and 1 point on a share nine times in ten, but another choice of orbitals often changes a share by 10 to 60% of itself, and typically moves a centre by 0.1 eV, or by 0.3 for an early metal's d and 0.7 for a metal's p."}, "notes": ["Our DFT code projects the states on free atoms' orbitals, made orthogonal by Löwdin's method, and our own script averages over energy, so counts and shares are approximate.", "A shell's centre is the mean energy of the middle 80% of its filled states, over all its element's atoms, and its marks are the means around their 10% and 90% points. Its count includes its share of the bonds, so a formally empty shell has one too.", "What a shell has below the lowest energy that is counted, as in the 2s bands of N, O and F, is left out, so its count can be short.", "Energies are from the Fermi level, and states are counted down to −12 eV. A shell may have gaps between its marks, so its centre is a mean and needn't be a level. Weight in a distant band can pull a mark far out, and the centre too.", "Densities of states are of both spins, and are converged to about 5%, except beside narrow peaks and in dips. Those at the Fermi level are averaged over about 0.1 eV, so beside a steep edge they take in its tail.", "The rest of the states lies in shells that aren't named, such as most elements' outer s, or in no orbital, as between the atoms. Most metals' empty p shells aren't projected on, so their neighbours' counts and shares take in part of that weight.", "The empty d shell of Sr is projected on for the shares, and not for the counts.", "The d shell of Sr is wide enough to take in part of the neighbours' states, so its weight at the Fermi level can be too high.", "These states are calculated without spin–orbit coupling, which would split Br 4p."], "values": {"filled_shells": {"N 2p": {"electrons_per_atom": 4.9, "centre_eV": -1.75, "lower_mark_eV": -2.3, "upper_mark_eV": -1.5}, "Br 4p": {"electrons_per_atom": 5.7, "centre_eV": -5.6, "lower_mark_eV": -6.3, "upper_mark_eV": -4.7}}, "states_at_the_fermi_level_per_eV_per_atom": 0.13, "mean_states_per_eV_per_atom_in_ranges_from_the_fermi_level": {"−1.5 to 0 eV": 0.34, "−0.3 to 0 eV": 0.13, "0 to 0.3 eV": 0.13, "0 to 1.5 eV": 0.22}, "shares_at_the_fermi_level_percent": {"Sr 4d": 55, "N 2p": 13, "the rest": 31}, "states_at_the_fermi_level_per_eV_per_atom_of_its_element": {"Sr 4d": 0.12, "N 2p": 0.059, "Br 4p": 0.001}}, "structure": {"cell": {"a": 3.871, "c": 42.903}, "sites": [["Sr", "6c", 0, 0, 0.117], ["Sr", "6c", 0, 0, 0.2791], ["N", "6c", 0, 0, 0.4187], ["Br", "3a", 0, 0, 0]], "relaxed_in": "r²SCAN+rVV10", "starting_structure": "a calculated one from the Alexandria database"}, "ground_state": {"method": "r²SCAN+rVV10", "program": "our DFT code", "energy_above_hull_meV_per_atom": 4, "magnetic_order": "none"}, "notes_on_the_results": {"notes": ["Within 1.5 eV of the Fermi level the density of states, per eV and atom and averaged over about 0.1 eV, is highest (3.29) at the lower end of that range. Within 1.5 eV of the Fermi level it is lowest (0.057) at −1.20 eV."]}, "run_times": {"this_property": ["Our DFT code, r²SCAN+rVV10 single point with density of states, 2 runs (7 atoms, 11×11×11 k-mesh, 20×20×20 k-mesh for the density of states): 51 to 68 s each on 16 vCPUs (Intel Xeon).", "Of these, the runs added for the analysis of the shells (methods run: r²SCAN+rVV10) used 14 vCPU-minutes.", "Of these, the runs added for the analysis of the Fermi level (methods run: r²SCAN+rVV10) used 18 vCPU-minutes.", "A calculation may also rest on runs that weren't added for it."]}}